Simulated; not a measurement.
{"formula": "Ca2GeN", "space_group": "Cmcm", "property": "electric field gradients and quadrupole couplings", "method": {"name": "r²SCAN", "program": "dft", "known_error": "In our tests on 74 crystals, 83 quadrupole couplings of various elements lay typically 10% from the measured ones, and within 25% four times in five, though small ones can be far off."}, "notes": ["The gradients are for atoms at rest. Vzz is the tensor's principal value of largest size. A coupling is the size of eQVzz/h, for the isotope's tabulated quadrupole moment Q (Stone, IAEA, INDC(NDS)-0833, 2021). A site's number counts its element's sites in the structure's order."], "caution": "Some of these results are doubtful; see the notes after them.", "values": {"sites": {"Ca1": {"Vzz_1e21_V_per_m2": 4.9, "asymmetry": 0.39, "isotope": "43Ca", "quadrupole_coupling_size_MHz": 4.84, "highest_NQR_line_MHz": 1.02}, "Ca2": {"Vzz_1e21_V_per_m2": -5.92, "asymmetry": 0.3, "isotope": "43Ca", "quadrupole_coupling_size_MHz": 5.84, "highest_NQR_line_MHz": 1.24}, "Ge": {"Vzz_1e21_V_per_m2": -6.42, "asymmetry": 0.12, "isotope": "73Ge", "quadrupole_coupling_size_MHz": 30.4, "highest_NQR_line_MHz": 5.06}, "N": {"Vzz_1e21_V_per_m2": 0.96, "asymmetry": 0.54, "Vzz_axis": "along b", "isotope": "14N", "quadrupole_coupling_size_MHz": 0.474, "highest_NQR_line_MHz": 0.419}}}, "structure": {"cell": {"a": 3.528, "b": 18.858, "c": 4.722}, "sites": [["Ca", "4c", 0, 0.1098, 0.25], ["Ca", "4c", 0, 0.2838, 0.25], ["Ge", "4c", 0, 0.4604, 0.25], ["N", "4c", 0, 0.6941, 0.25]], "relaxed_in": "r²SCAN", "starting_structure": "a calculated one from the Alexandria database"}, "ground_state": {"method": "r²SCAN", "program": "dft", "energy_above_hull_meV_per_atom": 116, "magnetic_order": "none"}, "notes_on_the_results": {"notes": ["By Löwdin's projections, N's p orbital along the axis of Vzz holds 1.42 electrons, and the two across it 1.45 each on average. These counts move charge from anions to cations, so they compare only between sites with like neighbours, and to about 0.03 electron. In our tests an imbalance of under 0.2 electron followed the gradient poorly.", "At Ca1, Ca2 and Ge, a coarser mesh of k-points may change the gradient by up to a quarter, or by 0.04 × 10²¹ V/m² where it is small."]}, "run_times": {"this_property": ["r²SCAN single point with electric field gradients, 2 runs (8 atoms): 8 s (1,260 k-points) and 24 s (2,880 k-points) on 16 vCPUs (Intel Xeon).", "r²SCAN single point (8 atoms, 560 k-points): 34 s on 4 vCPUs (Intel Xeon).", "Together these used 11 vCPU-minutes."]}}